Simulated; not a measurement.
{"formula": "Rb4MgH6", "space_group": "P4/mnc", "property": "electric field gradients and quadrupole couplings", "method": {"name": "r²SCAN", "program": "dft", "known_error": "In our tests on 74 crystals, 83 quadrupole couplings of various elements lay typically 10% from the measured ones, and within 25% four times in five, though small ones can be far off."}, "notes": ["The gradients are for atoms at rest. Vzz is the tensor's principal value of largest size. A coupling is the size of eQVzz/h, for the isotope's tabulated quadrupole moment Q (Stone, IAEA, INDC(NDS)-0833, 2021). A site's number counts its element's sites in the structure's order.", "Our tests had no ²H.", "The remaining notes are on the crystal's structure and ground state.", "The gap in r²SCAN is typically 20 to 30% too narrow, by our tests."], "structure": {"cell": {"a": 7.756, "c": 8.21}, "sites": [["Rb", "8g", 0.1703, 0.6703, 0.25], ["Mg", "2a", 0, 0, 0], ["H", "4e", 0, 0, 0.2383], ["H", "8h", 0.0839, 0.2593, 0]], "relaxed_in": "r²SCAN", "starting_structure": "a calculated one from the Alexandria database"}, "values": {"sites": {"Rb": {"Vzz_1e21_V_per_m2": -8.62, "asymmetry": 0.17, "isotope": "87Rb", "quadrupole_coupling_size_MHz": 27.8, "highest_NQR_line_MHz": 14.0}, "Mg": {"Vzz_1e21_V_per_m2": -1.51, "asymmetry": 0.0, "Vzz_axis": "along c (towards a neighbouring H)", "isotope": "25Mg", "quadrupole_coupling_size_MHz": 7.25, "highest_NQR_line_MHz": 2.17}, "H1": {"Vzz_1e21_V_per_m2": 0.22, "asymmetry": 0.0, "isotope": "2H", "quadrupole_coupling_size_MHz": 0.015, "highest_NQR_line_MHz": 0.011}, "H2": {"Vzz_1e21_V_per_m2": 0.1, "asymmetry": 0.04, "isotope": "2H", "quadrupole_coupling_size_MHz": 0.0069, "highest_NQR_line_MHz": 0.0053}}}, "ground_state": {"method": "r²SCAN", "program": "dft", "energy_above_hull_meV_per_atom": 53, "magnetic_order": "none"}, "run_times": {"this_property": ["r²SCAN single point with electric field gradients (22 atoms, 5×5×5 k-mesh): 17 s on 4 vCPUs (Intel Xeon)."]}}